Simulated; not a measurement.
{"step": "CH3CH(CH3)OH* → CH3C(CH3)OH* + H*", "face": "Pt(111)", "about": "Part of a network of reactions for the thermal atomic layer deposition of Pt on itself. The slab was cut from the crystal at rev-vdW-DF2's lattice (a = 3.954 Å), and is 6.8 Å thick, with its lowest 50% of atoms held. In rev-vdW-DF2's tests of this slab with Cl, CO and an adatom, a finer k-mesh than the energies' moved an energy of adsorption by up to 0.02 eV (1.5%), a wider cell (where the site was the same) by 0.03 eV (1.7%), and more held layers by 0.04 eV (2.7%), where the percentages are of those energies' mean size.", "method": "Plane-wave PAW DFT in our DFT code. rev-vdW-DF2 made the structures and vibrations, from starts that learned potentials proposed, and r²SCAN+rVV10, optB88-vdW and RPBE are single points on those structures. optB88-vdW is close kin to rev-vdW-DF2, so their agreement shows little, and RPBE has no dispersion, so it binds large fragments too weakly. A star marks what is adsorbed. Each fragment is alone in its cell on a clean face, where a film that grows is crowded and rough. Energies are electronic, with no zero-point energy unless they say so. The slab is Pt76, with its lowest 38 atoms held, in a cell of 1.29 nm² by 25 Å, with a dipole correction. Its k-mesh is 2×2 shifted for structures and 3×3 shifted for energies, which are extrapolated from a Gaussian smearing of 0.2 eV. Each energy had a search for lower electronic states. rev-vdW-DF2's also tested for a magnet, and the other methods have spin only where it found one. Wavenumbers are with the slab held still, so by the reduced mass the stretch of a bond to one of its atoms is too low, by up to about half where that atom is much the lighter. Reactants and products are each at their lowest found, and apart, from runs that aren't among those timed here. Free molecules and solids were relaxed in rev-vdW-DF2 too, in cells and meshes of their own, and each method has one cutoff for them and the slab. Atoms count as bonded within 1.22 times the sum of their covalent radii plus 0.1 Å, and hollows of different stacking aren't told apart.", "search": "The learned potential PET-MAD began 18 scans and 40 guesses with the bonds half made, and refined the lowest, which it also tried at 24 other places. Another learned potential climbed from 32 copies of the lowest tops. DFT tried 5 of the lowest paths, and a lower one may exist. Moves between sites and conformers are taken to be faster than the step. One calculator jumped between all these structures, which is the likely cause of any warning on its trajectory's energy.", "known_errors": ["Against 15 barriers of small molecules on Ru, Rh, Ir and NiAl, derived from measurements (three are those of functionals that match molecular beams, one of them RPBE), the mean absolute error was 0.41 eV (46% of the mean size) in rev-vdW-DF2, 0.50 (55%) in r²SCAN+rVV10, 0.35 (39%) in optB88-vdW and 0.16 (18%) in RPBE. On average rev-vdW-DF2 put the 7 from the gas 0.56 eV (77%) too low, the 5 splittings on the surface 0.29 eV (31%) too low and the 3 recombinations 0.28 eV (22%) too high. In rev-vdW-DF2, 29 differences between them of over 0.2 eV (0.87 on average) were 58% off, and 86% had the right sign. So rev-vdW-DF2 missed our pass mark (0.2 eV and 25%, with differences under 50% off and 85% right in sign). RPBE met it. Trends between faces are barely tested. No measured case had a halogen, a precursor or a large ligand, or was on Mo or a silicide.", "A random 162 steps were searched again on PET-MAD alone, about three times as hard and from another seed. In rev-vdW-DF2 its top was over 0.1 eV lower (about 14% of a typical barrier) in 24, and that much higher in 11. Only 10 of the lower ones were converged saddles that lead to the products, and those were at most 0.5 eV lower.", "As a test of the program alone, VASP made r²SCAN+rVV10 single points on the same structures for 1099 steps of smaller fragments without spin. Its barriers differed from our DFT code's by a mean 0.004 eV (0.6% of their mean size), and by at most 0.03."], "outcome": "The top is a saddle that was converged on DFT's forces, with a negative curvature along its mode. DFT relaxations from its two sides gave the structures before and after it. Those could stop at 0.05 eV/Å, so either may be a shelf and no true minimum.", "top_above_the_reactants_eV": {"rev-vdW-DF2": 0.49, "r²SCAN+rVV10": 0.53, "optB88-vdW": 0.54, "RPBE": 0.55, "range": "0.06 eV, 11% of their mean size (0.05 eV without RPBE)"}, "top_above_the_free_molecule_eV": {"rev-vdW-DF2": -0.26, "r²SCAN+rVV10": -0.42, "optB88-vdW": -0.27, "RPBE": 0.67, "range": "1.09 eV, 269% of their mean size (0.16 eV without RPBE)", "signs": "differ, but only by RPBE's"}, "reaction_energy_eV": {"rev-vdW-DF2": -0.25, "r²SCAN+rVV10": -0.39, "optB88-vdW": -0.16, "RPBE": 0.1, "range": "0.49 eV, 218% of their mean size (0.23 eV without RPBE)", "signs": "differ, but only by RPBE's"}, "rates": {"about": "By transition-state theory, at kT/h over the highest in free energy of the top and the two sides, with no tunnelling, diffusion or count of equivalent paths. Where two fragments meet, a constant is per site, and is to be multiplied by both coverages. The adsorbate's atoms vibrate harmonically on a rigid slab, with imaginary modes and those under 50 cm⁻¹ raised to that, which understates the entropy of what is loosely bound.", "°C": [200, 300, 400], "forward": {"rev-vdW-DF2_zero_point_change_to_the_top_eV": -0.21, "rev-vdW-DF2_prefactor_over_the_top_at_300_°C_per_s": "6.6e+12", "log10_rate_constant_per_s": {"rev-vdW-DF2": [9.8, 10.4, 10.8], "r²SCAN+rVV10": [9.3, 10.0, 10.5], "optB88-vdW": [9.2, 9.9, 10.4], "RPBE": [9.1, 9.8, 10.3], "range": [0.7, 0.6, 0.5], "range_without_RPBE": [0.6, 0.5, 0.4]}}, "backward": {"rev-vdW-DF2_zero_point_change_to_the_top_eV": -0.03, "rev-vdW-DF2_prefactor_over_the_top_at_300_°C_per_s": "3.9e+13", "log10_rate_constant_per_s": {"rev-vdW-DF2": [6.0, 7.4, 8.4], "r²SCAN+rVV10": [4.0, 5.7, 6.9], "optB88-vdW": [6.4, 7.7, 8.6], "RPBE": [9.1, 9.9, 10.5], "range": [5.1, 4.2, 3.6], "range_without_RPBE": [2.4, 2.0, 1.7]}}, "from_the_gas": {"about": "Of an ideal gas that is trapped at every collision, and then either leaves or takes this step, on 15 sites a nm².", "collisions_per_site_and_s_at_10_Pa": [10000.0, 9500.0, 8700.0], "log10_chance_per_collision": {"rev-vdW-DF2": [-0.1, -0.3, -0.5], "r²SCAN+rVV10": [0.0, 0.0, -0.1], "optB88-vdW": [-0.1, -0.2, -0.4], "RPBE": [-9.2, -8.1, -7.3], "range": [9.2, 8.1, 7.2], "range_without_RPBE": [0.1, 0.3, 0.4]}}}, "in_rev-vdW-DF2": {"apart": {"CH3CH(CH3)OH*": "O to 1 Pt", "CH3C(CH3)OH*": "C to 1 Pt", "H*": "H to 3 Pt"}, "along_the_path": {"before": {"eV_against_the_top_on_the_structures_mesh": -0.38, "parting_C5–H6_Å": 1.18, "bonded": "H to 1 Pt"}, "top": {"eV_against_the_top_on_the_structures_mesh": 0.0, "parting_C5–H6_Å": 1.92, "bonded": "H to 1 Pt"}, "after": {"eV_against_the_top_on_the_structures_mesh": -0.34, "parting_C5–H6_Å": 2.95, "bonded": "H to 1 Pt (×2)"}}, "at_the_top": {"bonds_to_the_slab_Å": {"H6–Pt(s)": [1.59]}, "own_bonds_Å": {"C1–C5": 1.49, "C5–C7": 1.49, "C5–O11": 1.3}, "bader_charge_e": 0.5, "bader_charges_e": {"C1": 0.01, "C5": 0.71, "C7": 0.03, "O11": -1.08}, "work_function_eV": {"clean": 5.95, "with_it": 4.55}, "d_band_centre_of_the_bonded_atoms_when_clean_eV": -2.18, "largest_move_of_a_slab_atom_Å": 0.09, "wavenumbers_cm-1": "189i 36 60 81 130 138 154 178 198 384 467 497 507 672 790 871 956 1007 1030 1125 1315 1333 1351 1360 1397 1412 1427 1459 1938 2494 2892 2920 2943 3010 3041 3061", "structure_Å": "C1 0.00 0.00 3.34; H2 -1.09 -0.12 3.32; H3 0.45 -0.59 2.53; H4 0.38 -0.40 4.30; C5 0.40 1.43 3.27; H6 -0.61 1.75 1.67; C7 -0.33 2.48 4.02; H8 -0.08 3.48 3.62; H9 -0.01 2.44 5.08; H10 -1.41 2.31 3.98; O11 1.60 1.76 2.89; H12 1.97 1.13 2.15; Pt(s) -0.52 1.66 0.08"}}, "notes": ["Past the top further bonds part, to give CH3C(CH3)O* + 2 H*, so the path doesn't end at the equation's products, and any backward rate follows only from detailed balance.", "In RPBE the reactant lies above the free molecule at this structure, so that method's rates here mean little.", "No barrier was sought between the gas and its adsorbed state."], "run_times": ["a search for a fragment's poses with the learned potential PET-MAD (88 atoms): 677 s on 16 vCPUs (Intel Xeon).", "a search for a step's saddles with the learned potential PET-MAD (88 atoms): 2,030 s on 16 vCPUs (Intel Xeon).", "rev-vdW-DF2 search for a saddle and its ends in our DFT code, with the learned potential PET-MAD choosing the steps, 2 runs (88 atoms): 779 to 3,932 s each on 16 vCPUs (AMD EPYC, Intel Xeon).", "rev-vdW-DF2 relaxation of a slab in our DFT code (76 atoms): 85 s on 16 vCPUs (Intel Xeon).", "rev-vdW-DF2 single point on a slab in our DFT code, with a search for lower electronic states, 3 runs (76 to 88 atoms): 26 to 482 s each on 16 vCPUs (AMD EPYC).", "r²SCAN+rVV10 single point on a slab in our DFT code, with a search for lower electronic states, 2 runs (76 to 88 atoms): 201 to 257 s each on 16 vCPUs (AMD EPYC).", "optB88-vdW single point on a slab in our DFT code, with a search for lower electronic states, 2 runs (76 to 88 atoms): 93 to 106 s each on 16 vCPUs (AMD EPYC).", "RPBE single point on a slab in our DFT code, with a search for lower electronic states, 2 runs (76 to 88 atoms): 88 to 212 s each on 16 vCPUs (Intel Xeon).", "searches for saddles and their ends with a learned potential, and not DFT (88 atoms): 27 s on one shared H100.", "rev-vdW-DF2 force constants of an adsorbate by finite differences in our DFT code, 2 runs (88 atoms): 1,201 to 1,508 s each on 16 vCPUs (Intel Xeon)."]}